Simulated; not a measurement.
{"material": "amorphous Sb₄₀In₁₂Te₂₇Se₂₁", "family": "selector and phase-change alloys", "design": {"base": "Sb", "second": "Te", "second_percent": 27, "third": "In", "third_percent": 12, "fourth": "Se", "fourth_percent": 21}, "nominal_atomic_percent": {"In": 12.0, "Sb": 40.0, "Se": 21.0, "Te": 27.0}, "method": "One cell of this glass, which learned potentials quenched from the melt and DFT then relaxed. One cell's values scatter about the glass's. The melts were cooled under a load, which was chosen to bring six trial glasses near their measured densities. So fast a quench leaves more disorder than a real glass has, and the composition may really crystallise or unmix. The cells were relaxed in r²SCAN+rVV10 at one k-point, without spin, first by VASP and then more tightly by our DFT code, which moved this cell's atoms by up to 0.58 Å. The density, the neighbours, the spectrum and HSE06's levels are our DFT code's, of the cells as it left them. The moduli, the formation energy and any dielectric constant are VASP's, of the cells as VASP had left them. A cell counts as relaxed if no force is over 0.15 eV/Å. A learned potential proposes how the ions follow a strain or a field, and directions in which it slides are pinned. That can leave one cell's modulus a fifth too high. The moduli are Voigt's averages, an upper bound. Neighbours are counted within 0.4 Å of the sum of their covalent radii but not across four-membered rings, and their means are over the atoms. The mean bond length averages each kind of bond's median. The formation energy is from the elements' crystals and molecules, whose runs had their own cutoff and k-meshes, with no correction. The electrons' responses are plain r²SCAN's. The spectrum is our DFT code's, of independent electrons on a 2×2×2 mesh, with the empty bands raised by HSE06's shift. Tauc's line is fitted where α is 100,000 to 400,000 per cm. The index is at 1550 nm, from that spectrum alone. The index leaves out the defects' absorption, below the Tauc gap or under 0.25 eV in r²SCAN. From that cut up to the foot of the range of Tauc's fit, or to 0.2 eV above the cut if that is higher, ε₂ is capped by a curve of Tauc's form, (1 − cut/E)², which is scaled to meet the spectrum there, so that ε₂ falls to zero with no step. That shape is a choice. The cut, and the share of ε₂ that the cap keeps, are the whole glass's. A nearly gapless cell's index can be a fifth from the others'. In plain r²SCAN this cell's gap is 0.26 eV at Γ, but 0.02 eV on the spectrum's mesh, so a gap at Γ overstates its band gap.", "check_against_measurements": {"summary": "Against measurements on chalcogenide films and glasses, this method's mean error, and its root-mean-square error in a change, were: density 3% low and 4% (32 cases, and 1 with no value); Young's modulus 14% low and 20% (32 cases); index 7% high and 11% (18 cases); dielectric constant κ 4% high and 24% (8 cases, and 2 with no value); Tauc gap 22% low and 29% (27 cases). Over amorphous materials of all sorts, they were 1% high and 2% for 50 bond lengths, and 1% high and 13% for 53 coordination numbers. Between like materials the Tauc gap did no better than predicting no change. There were too few cases to judge dielectric constant κ. No formation energy or thermal conductivity was compared. The check didn't have the cap on the spectrum, or our DFT code's relaxation, spectra and levels, so the errors with those are untested.", "properties": {"density": {"bar": "met", "least_change_taken_as_resolved": "10%"}, "Young's modulus": {"bar": "missed, with an error in a change of 20%, against a bar of 13% and 44% for predicting no change", "least_change_taken_as_resolved": "22%"}, "refractive index": {"bar": "missed, with an error in a change of 11%, against a bar of 3.5% and 22% for predicting no change", "least_change_taken_as_resolved": "13%"}, "mean bond length": {"bar": "missed, with an error in a change of 2.7% among films, against a bar of 2% and 22% for predicting no change", "least_change_taken_as_resolved": "4%"}, "mean coordination number": {"bar": "missed, with an error in a change of 13% (15% among films), against a bar of 10% and 69% for predicting no change", "least_change_taken_as_resolved": "17%"}}, "failed": {"Tauc gap, between like materials": "an error in a change of 29%, against a bar of 9% and 24% for predicting no change"}}, "atoms_in_the_cell": {"In": 12, "Sb": 40, "Se": 21, "Te": 27}, "density_g_per_cm3": 5.765, "youngs_modulus_gpa": null, "mean_coordination": 2.96, "mean_bond_length_angstrom": 2.814, "formation_energy_ev_per_atom": -0.131, "refractive_index": 4.452, "tauc_gap_ev": 0.641, "bulk_modulus_gpa": null, "shear_modulus_gpa": null, "hse06_gap_between_levels_at_gamma_ev": 0.401, "failures": ["It gave no response to a field. As VASP had left it, its gap in r²SCAN is under 0.25 eV, which is too narrow for a finite field."], "structure_from_the_learned_potential": {"cubic_cell_side_angstrom": 14.652, "positions_angstrom": {"In": [[3.919, 7.496, 12.114], [6.317, 4.659, 0.915], [10.188, 3.955, 1.154], [8.211, 11.668, 9.722], [6.349, 3.232, 4.23], [2.533, 4.023, 3.71], [8.055, 5.236, 11.99], [9.504, 0.788, 8.676], [6.199, 12.23, 0.633], [10.115, 0.018, 0.557], [5.413, 5.172, 9.084], [12.574, 11.418, 1.824]], "Sb": [[9.696, 7.875, 8.544], [7.586, 6.163, 7.381], [0.465, 9.672, 7.911], [6.134, 12.278, 4.882], [2.463, 1.872, 12.866], [11.526, 12.554, 6.595], [2.754, 10.228, 0.566], [9.971, 8.2, 2.115], [4.227, 12.236, 7.046], [12.53, 6.519, 12.929], [9.768, 3.809, 5.055], [13.263, 10.43, 5.756], [1.662, 5.538, 0.317], [1.07, 1.328, 10.409], [14.565, 6.438, 10.871], [10.533, 11.568, 12.906], [7.517, 1.179, 12.288], [3.829, 0.618, 2.143], [2.568, 0.398, 5.969], [3.602, 13.783, 12.84], [3.307, 7.268, 5.846], [10.335, 0.925, 4.345], [8.754, 6.617, 4.616], [11.484, 4.458, 7.289], [7.527, 9.69, 5.122], [5.787, 14.579, 7.904], [0.138, 1.076, 14.381], [14.565, 11.745, 12.329], [2.929, 9.252, 9.957], [6.785, 8.963, 13.803], [12.525, 12.984, 9.262], [5.401, 10.305, 8.886], [2.317, 2.936, 7.425], [0.699, 11.977, 4.542], [9.245, 10.421, 7.35], [14.239, 7.525, 0.352], [13.025, 0.244, 5.689], [11.771, 2.82, 11.389], [5.798, 8.347, 6.888], [13.827, 6.925, 4.933]], "Se": [[5.601, 0.122, 0.107], [1.44, 6.374, 3.416], [9.725, 2.113, 13.565], [6.334, 6.944, 10.9], [2.392, 9.684, 5.996], [11.012, 7.187, 6.36], [4.039, 4.16, 5.879], [14.493, 7.2, 7.506], [0.453, 13.986, 7.138], [5.323, 0.815, 4.257], [12.25, 13.239, 14.583], [10.189, 13.505, 10.417], [4.948, 10.885, 13.284], [8.483, 12.993, 13.704], [7.735, 3.087, 6.45], [7.875, 2.821, 2.025], [11.854, 1.666, 8.045], [7.999, 2.393, 10.009], [3.948, 3.271, 1.572], [13.672, 13.552, 3.304], [7.527, 10.021, 1.365]], "Te": [[2.965, 6.58, 8.637], [1.059, 9.11, 13.053], [13.617, 0.146, 11.976], [8.711, 9.581, 11.665], [4.213, 11.974, 2.808], [14.055, 3.805, 9.766], [10.827, 10.369, 3.798], [11.895, 6.096, 2.35], [6.045, 6.018, 3.543], [13.645, 4.173, 5.494], [1.645, 12.994, 0.13], [11.889, 1.879, 2.207], [10.457, 5.244, 10.544], [4.121, 7.112, 0.336], [1.976, 12.421, 10.543], [8.843, 13.764, 2.849], [4.183, 2.622, 9.522], [6.104, 13.446, 10.471], [11.488, 9.448, 14.526], [13.026, 3.827, 13.791], [2.12, 5.19, 12.121], [1.148, 1.601, 3.778], [5.929, 3.546, 12.83], [8.622, 6.243, 14.572], [8.292, 13.875, 6.714], [12.787, 10.319, 10.265], [0.381, 9.996, 2.471]]}}, "structure_relaxed_by_dft": {"cubic_cell_side_angstrom": 14.842, "positions_angstrom": {"In": [[4.244, 7.46, 12.107], [6.409, 4.764, 0.923], [10.265, 4.097, 1.051], [8.291, 11.866, 9.841], [6.524, 3.233, 4.185], [2.623, 4.058, 3.778], [8.042, 5.307, 12.126], [9.622, 0.814, 8.789], [6.261, 12.425, 0.665], [10.304, 0.041, 0.659], [5.782, 4.474, 9.164], [12.684, 11.429, 2.006]], "Sb": [[9.907, 8.036, 8.556], [7.703, 6.478, 7.515], [0.455, 9.489, 7.959], [6.221, 12.516, 4.979], [2.318, 1.758, 12.984], [11.785, 12.614, 6.669], [2.837, 10.555, 0.561], [9.959, 8.429, 2.097], [4.379, 12.446, 7.192], [12.932, 6.794, 12.772], [9.816, 3.943, 5.278], [13.551, 10.5, 5.891], [1.828, 5.528, 14.807], [0.999, 0.799, 10.589], [0.088, 6.422, 10.706], [10.6, 11.733, 13.248], [7.662, 1.173, 12.468], [3.876, 0.672, 2.268], [2.514, 0.879, 6.267], [3.597, 13.977, 13.268], [3.403, 7.418, 5.951], [10.711, 1.201, 4.369], [8.931, 6.753, 4.869], [11.722, 4.454, 7.443], [7.641, 9.99, 5.239], [5.944, 14.787, 8.088], [0.034, 1.093, 14.553], [14.586, 12.12, 12.616], [3.157, 9.217, 10.058], [6.847, 9.111, 13.952], [12.596, 13.16, 9.389], [5.553, 10.48, 9.009], [2.019, 3.345, 7.649], [0.776, 12.041, 4.601], [9.382, 10.629, 7.477], [14.707, 7.674, 0.025], [13.348, 0.106, 5.833], [11.858, 3.006, 11.553], [5.886, 8.578, 6.923], [14.073, 6.77, 4.761]], "Se": [[5.584, 0.11, 0.047], [1.439, 6.323, 3.311], [9.856, 2.073, 13.779], [6.53, 6.99, 10.857], [2.425, 9.841, 6.21], [11.241, 7.264, 6.44], [3.957, 4.223, 6.056], [14.839, 7.02, 7.316], [0.644, 14.135, 7.156], [5.467, 0.854, 4.276], [12.374, 13.274, 0.194], [10.262, 13.703, 10.534], [4.947, 11.058, 13.542], [8.614, 13.203, 14.074], [7.741, 3.088, 6.507], [7.967, 2.868, 1.951], [11.955, 1.759, 8.203], [8.039, 2.346, 10.145], [4.029, 3.332, 1.641], [13.845, 13.646, 3.508], [7.541, 10.169, 1.321]], "Te": [[3.369, 6.733, 8.713], [1.248, 9.433, 13.131], [13.425, 0.119, 12.323], [8.765, 9.846, 11.892], [4.276, 12.256, 2.867], [14.112, 3.856, 9.892], [10.762, 10.534, 3.822], [11.715, 6.178, 2.573], [6.137, 5.987, 3.638], [13.752, 4.036, 5.479], [1.549, 13.31, 0.29], [12.091, 2.038, 2.098], [10.439, 5.32, 10.67], [4.291, 6.988, 0.111], [1.754, 12.807, 10.728], [9.124, 14.173, 3.107], [3.66, 1.916, 9.501], [6.113, 13.557, 10.628], [11.576, 9.477, 14.812], [12.972, 4.231, 13.92], [2.314, 5.24, 11.997], [1.248, 1.607, 3.816], [6.029, 3.493, 12.978], [8.681, 6.302, 14.678], [8.455, 14.044, 6.839], [12.891, 10.648, 10.598], [0.36, 10.145, 2.48]]}}, "structure_as_vasp_had_left_it": {"cubic_cell_side_angstrom": 14.854, "positions_angstrom": {"In": [[4.232, 7.414, 12.115], [6.442, 4.807, 0.917], [10.279, 4.099, 1.039], [8.296, 11.884, 9.863], [6.461, 3.326, 4.228], [2.603, 4.039, 3.774], [8.073, 5.278, 12.108], [9.62, 0.847, 8.803], [6.272, 12.408, 0.697], [10.306, 0.049, 0.676], [5.808, 4.497, 9.12], [12.688, 11.439, 1.997]], "Sb": [[9.936, 8.069, 8.564], [7.729, 6.51, 7.519], [0.418, 9.51, 7.978], [6.164, 12.573, 5.041], [2.356, 1.757, 13.029], [11.752, 12.641, 6.663], [2.842, 10.561, 0.574], [9.973, 8.421, 2.09], [4.337, 12.457, 7.283], [12.938, 6.795, 12.792], [9.807, 3.985, 5.26], [13.506, 10.497, 5.896], [1.82, 5.55, 0.026], [1.046, 0.838, 10.601], [0.107, 6.444, 10.732], [10.598, 11.752, 13.256], [7.687, 1.179, 12.51], [3.906, 0.688, 2.2], [2.619, 0.433, 5.911], [3.603, 13.952, 13.273], [3.403, 7.439, 5.949], [10.697, 1.227, 4.391], [8.911, 6.807, 4.849], [11.712, 4.509, 7.427], [7.611, 10.044, 5.262], [5.933, 14.819, 8.162], [0.042, 1.093, 14.565], [14.604, 12.149, 12.63], [3.119, 9.155, 10.06], [6.848, 9.083, 13.966], [12.584, 13.201, 9.388], [5.539, 10.461, 9.089], [2.224, 2.854, 7.425], [0.736, 12.045, 4.63], [9.383, 10.665, 7.484], [14.699, 7.697, 0.048], [13.345, 0.121, 5.846], [11.932, 3.026, 11.507], [5.88, 8.606, 6.959], [14.066, 6.807, 4.765]], "Se": [[5.614, 0.107, 0.073], [1.452, 6.339, 3.337], [9.893, 2.076, 13.782], [6.531, 6.968, 10.85], [2.414, 9.844, 6.235], [11.246, 7.287, 6.429], [4.017, 4.185, 6.022], [14.805, 7.046, 7.34], [0.602, 14.129, 7.18], [5.437, 0.906, 4.282], [12.384, 13.299, 0.172], [10.263, 13.737, 10.561], [4.941, 11.061, 13.573], [8.604, 13.211, 14.109], [7.75, 3.121, 6.523], [7.973, 2.92, 2.004], [11.965, 1.793, 8.208], [8.025, 2.376, 10.183], [4.053, 3.36, 1.634], [13.833, 13.653, 3.514], [7.549, 10.135, 1.332]], "Te": [[3.333, 6.676, 8.696], [1.244, 9.451, 13.154], [13.464, 0.142, 12.305], [8.766, 9.845, 11.906], [4.259, 12.275, 2.881], [14.169, 3.887, 9.845], [10.748, 10.553, 3.817], [11.757, 6.194, 2.558], [6.145, 6.088, 3.618], [13.742, 4.073, 5.468], [1.551, 13.317, 0.299], [12.099, 2.036, 2.117], [10.484, 5.348, 10.649], [4.296, 7.018, 0.128], [1.795, 12.836, 10.757], [9.106, 14.204, 3.128], [3.759, 1.923, 9.599], [6.127, 13.574, 10.689], [11.598, 9.499, 14.811], [13.011, 4.221, 13.922], [2.284, 5.197, 12.061], [1.184, 1.6, 3.746], [6.041, 3.5, 13.02], [8.72, 6.33, 14.657], [8.445, 14.062, 6.868], [12.899, 10.686, 10.61], [0.356, 10.148, 2.498]]}}, "notes_on_the_results": {"why_null": "Values of youngs_modulus_gpa, bulk_modulus_gpa and shear_modulus_gpa that aren't known to be sound are left out."}, "run_times": ["melt and quench on a learned NEP in LAMMPS, and an anneal on PET-MAD-S 1.6, 6 runs (100 atoms): 1,339 to 1,765 s each on 4 vCPUs (AMD EPYC).", "r²SCAN+rVV10 relaxation in our DFT code, 6 runs (100 atoms): 91 to 233 s each on 8 vCPUs (AMD EPYC).", "r²SCAN optical spectrum and HSE06 levels in our DFT code, 6 runs (100 atoms): 119 to 323 s each on 16 vCPUs (AMD EPYC, Intel Xeon)."]}